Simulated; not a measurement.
{"formula": "FeNb2O6", "space_group": "Pbcn", "property": "a calculation that gave no result", "of": {"calculation": "a search for hops corrected by DFT", "settings": {"ion": "O", "by": "interstitial", "directions": 1}}, "method": {"name": "a search for hops corrected by DFT, for the crystal as relaxed in r²SCAN+U (U = 2.5 eV on Fe)", "program": "UPET 0.3.1, and the DFT code"}, "notes": ["The remaining notes are on the crystal's structure and ground state.", "In our tests on oxides, the gap in r²SCAN with a U missed measured ones by 0.5 eV on average, and was about as often too wide as too narrow.", "r²SCAN+U can choose the wrong magnetic order, or give one to a crystal that really has none."], "caution": "Some of these results are doubtful; see the notes after them.", "structure": {"cell": {"a": 14.284, "b": 5.765, "c": 5.051}, "sites": [["Fe", "4c", 0, 0.168, 0.25], ["Nb", "8d", 0.1607, 0.3171, 0.7453], ["O", "8d", 0.0807, 0.1155, 0.8985], ["O", "8d", 0.0966, 0.3987, 0.4234], ["O", "8d", 0.2444, 0.3736, 0.0724]], "relaxed_in": "r²SCAN+U (U = 2.5 eV on Fe)", "starting_structure": "a measured one from the Crystallography Open Database"}, "ground_state": {"method": "r²SCAN+U", "program": "dft", "energy_above_hull_meV_per_atom": 0, "magnetic_order": "antiferromagnetic", "kind_of_order_is_decided_in_this_method": false}, "notes_on_the_results": {"notes": ["Those differ slightly, which adds to the error of any difference between the runs, and can by itself fail a check.", "No barrier is given for interstitial O, since one candidate hop's saddle wasn't reached or wasn't sought, and the learned potential's rough energy halfway along it, 0.46 eV in this supercell, leaves open that this hop gives a lower path, once 0.13 eV is allowed for that energy's error. The search ran in the learned potential PET-OMat, in a supercell of 72 atoms that repeats every 7.7 Å, with the crystal's lattice held. The interstitial is made by adding O²⁻, against a uniform background charge. As the potential relaxes it in this supercell, without DFT, the interstitial can rest in several forms. Form A is a pair of O atoms 2.25 Å apart that share one O3 site. Form B, which is 0.33 eV higher, is a pair of O atoms 2.24 Å apart that share one O1 site. Form C, which is 0.64 eV higher, is at (0.18, 0.09, 0.10), with 3 Nb at 2.07 to 2.36 Å, 1 Fe at 2.66 Å and 4 O at 2.23 to 2.56 Å. In r²SCAN+U, form A is the lowest, and form B is 0.32 eV higher. Energies are counted from the interstitial's lowest form, and the potential's values, in the same supercell, are in brackets. Those values, all of the potential's other figures below and the lengths of the hops come from structures that the potential relaxed and DFT didn't. The interstitial's hop calculated in r²SCAN+U is one from form A to form A, in which 3 atoms move together, by 1.72, 1.45 and 0.84 Å, with its saddle at 0.71 eV (0.67). The potential's own energies, on structures that it relaxed and DFT didn't, give 0.67 eV in this supercell. Taken as they stand, DFT's give a path along c at 0.71 eV. That figure is at best an upper limit, and doesn't count as a value. The potential's own figures are also in doubt, since the interstitial's forms shift against each other by 0.16 eV between supercells of 72 and 288 atoms. Within one search, any second potential only recalculates the energies, with no atom moved, and its figures aren't given here.", "The remaining notes are on the crystal's structure and ground state.", "The magnetic order is undecided, since the lowest states are too close to rank with confidence.", "The gap depends on the order: in r²SCAN+U and on the same k-points, another state, with a net moment of 4.0 μB per formula unit, has a gap that is 0.11 eV narrower."]}, "run_times": {"this_calculation": ["The learned potential PET-OMat, relaxations and nudged elastic bands for an interstitial's hops, then single points of the smaller cell in MACE-MPA-0 (73 atoms, at least 13 paths, minima and saddles relaxed again with 289 atoms): 3.9 h on 16 vCPUs (AMD EPYC).", "The learned potential PET-OMat, finite-difference Hessian to precondition DFT's steps, 3 runs (73 atoms): 47 to 59 s each on 4 vCPUs (AMD EPYC), summing to 2.6 min.", "r²SCAN+U single point, with its SCF unconverged, 4 runs (73 atoms, 1 k-point, spin-polarised, charged cell): 9.7 to 13 min each on 4 vCPUs, summing to 45 min.", "r²SCAN+U single point, 4 runs (73 atoms, 1 k-point, spin-polarised, charged cell): 3.7 to 6.7 min each on 16 vCPUs (AMD EPYC), summing to 20 min.", "r²SCAN+U single point, 7 runs (73 atoms, 1 k-point, spin-polarised, charged cell): 86 s to 2.9 min each on 4 vCPUs, summing to 13 min.", "Together these used 72 vCPU-hours."]}}